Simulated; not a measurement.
{"formula": "Cr2AlC", "space_group": "P6_3/mmc", "property": "relaxed structure and ground state", "method": {"name": "rev-vdW-DF2", "program": "VASP 6.6.1", "in_general": "The crystal is relaxed with density functional theory in VASP, a plane-wave PAW code, using rev-vdW-DF2, a nonlocal van der Waals functional, with spin. DFT starts from a learned potential's guess (PET-MAD or PET-OMat) where that lies near the starting structure, and from the starting structure too where the guess goes far. A few collinear magnetic orders are tried wherever a moment survives, and the relaxation keeps the starting symmetry unless such an order lowers it. All this is at 0 K, for perfectly ordered crystals, without zero-point energy, spin–orbit coupling or a Hubbard U. VASP gives the energies, forces and stresses, and our own optimiser moves the atoms and the cell, with the stress corrected for the finite cutoff.", "caveats": ["This functional's exchange is a GGA's, which makes a magnetic insulator's gap far too narrow, or closes it. In our test rev-vdW-DF2 gave NiCl₂ 1.0 eV, where HSE06 gave 4.2."]}, "notes": ["This functional's exchange is a GGA's, which makes a magnetic insulator's gap far too narrow, or closes it. In our test rev-vdW-DF2 gave NiCl₂ 1.0 eV, where HSE06 gave 4.2."], "values": {"volume_Å3_per_atom": 11.0, "density_g_per_cm3": 5.4, "formation_energy_eV_per_atom": -0.209, "band_gap_eV": 0.0, "magnetic_order": "antiferromagnetic", "net_spin_moment_μB_per_formula_unit": 0.0, "largest_atomic_spin_moment_μB": 0.43}, "structure": {"cell": {"a": 2.834, "c": 12.647}, "sites": [["Cr", "4f", "1/3", "2/3", 0.5849], ["Al", "2c", "1/3", "2/3", 0.25], ["C", "2a", 0, 0, 0]], "relaxed_in": "rev-vdW-DF2", "starting_structure": "a calculated one from the Materials Project", "before_relaxation": {"space_group": "P6_3/mmc", "cell": {"a": 2.825, "c": 12.601}, "sites": [["Cr", "4f", "1/3", "2/3", 0.5851], ["Al", "2c", "1/3", "2/3", 0.25], ["C", "2a", 0, 0, 0]]}}, "notes_on_the_results": {"notes": ["Relaxed Cr₂AlC: space group P6_3/mmc, 8 atoms in the primitive cell, 11.00 Å³ per atom, 5.40 g/cm³", "Neighbours: Cr has 3 C at 1.96 Å, 3 Al at 2.65 Å and 9 Cr (3 at 2.70 and 6 at 2.83 Å). Al has 6 Cr at 2.65 Å and 6 Al at 2.83 Å [anticuboctahedron]. C has 6 Cr at 1.96 Å [CCr₆ octahedron].", "Formation energy: −0.209 eV per atom, from antiferromagnetic bcc Cr (space group Im-3m), fcc Al (space group Fm-3m) and graphite (space group P6_3/mmc).", "Magnetism: undecided, since the lowest states are too close to rank with confidence. The results here are for one of them, which is antiferromagnetic, with no net moment. Spins are opposed in 2/3 of the Cr–Cr pairs at 2.70 Å and in 2/3 at 2.83 Å. The spins form alternating (110) layers, 1.4 Å apart. The moments within atomic spheres, whose radii are about 0.4 of each atom's shortest bond and so grow with it, are Cr ±0.43 μB. DFT often gives a metal weak moments that the real one lacks, so these may not be real.", "This is the lowest state found from 16 collinear starts. On the structure relaxed from parallel spins, rougher runs with fewer k-points give the states these energies in meV per Cr, by the share of Cr–Cr pairs that are opposed: this order (2/3 at 2.70 Å), −1.0; no moments, 0. With each relaxed and with the full k-points, this state lies 2.2 meV per Cr below the state without moments.", "Band gap (rev-vdW-DF2): none, so it is a metal. The density of states at the Fermi level, averaged over about 0.1 eV, is 0.73 per eV per atom."]}, "run_times": {"this_calculation": ["VASP, rev-vdW-DF2 single point, 15 runs (8 atoms): from 31 s (363 k-points, light settings) to 2.2 min (784 k-points) on 16 vCPUs, summing to 19 min.", "VASP, rev-vdW-DF2 single point, 7 runs (16 atoms, spin-polarised): from 2.4 min (216 k-points, light settings) to 5.5 min (392 k-points) on 32 vCPUs, summing to 26 min.", "The learned potential PET-OMat, finite-difference Hessian to precondition DFT's relaxation, 8 runs: from 10 s (16 atoms) to 15 s (8 atoms) on 4 vCPUs (Intel Xeon), summing to 95 s.", "VASP, rev-vdW-DF2 relaxation, 4 runs (8 atoms): from 1.9 min (363 k-points, 3 steps) to 6.6 min (300 k-points, spin-polarised, 7 steps) on 16 vCPUs (AMD EPYC), summing to 16 min.", "VASP, rev-vdW-DF2 relaxation, 4 runs (16 atoms, spin-polarised): from 9.7 min (294 k-points, 3 steps) to 21 min (392 k-points, 3 steps) on 32 vCPUs, summing to 61 min.", "VASP, rev-vdW-DF2 single point with band energies (16 atoms, 294 k-points, bands at 156 k-points, spin-polarised): 6.2 min on 32 vCPUs (AMD EPYC).", "Together these used 59 vCPU-hours."]}}